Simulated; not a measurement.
{"formula": "Sc4Ru2Cu", "space_group": "R-3m", "property": "optical response and colour of a metal", "method": {"name": "r²SCAN", "program": "dft", "known_error": "In our tests on 21 metals, its reflectance near 633 nm missed the measured one by 4 percentage points in the median, but by 19 to 28 in copper, TiN and AuAl₂, and in an earlier test by 38 in VN."}, "notes": ["The spectrum is that of independent particles, without local fields or spin–orbit coupling. The free electrons' damping isn't calculated, but taken as 0.1 eV. The transitions between bands are smeared by 0.1 eV, and their lifetimes, which would smooth peaks and dips, are left out.", "A reflectance is a flat surface's at normal incidence, and the colour is that of its mirror reflection in daylight. They and ε are means over polarisations. The film is free-standing and has that mean ε, and the sunlight is AM1.5G. The sphere is far smaller than the wavelength, and a value for a range is a mean over photon energy.", "The lowest plasmon is taken as the first energy at which ε₁ rises through zero with an ε₂ under 2, or under 5 if that zero is sharp. The strongest peak of energy loss can lie far higher. Over 8 eV ε₁ often grazes zero, so the plasmon can be many eV wide, and another zero could have counted. Its energy hasn't been tested against measurement."], "structure": {"cell": {"a": 4.528, "c": 21.738}, "sites": [["Sc", "6c", 0, 0, 0.1284], ["Sc", "6c", 0, 0, 0.3794], ["Ru", "6c", 0, 0, 0.2538], ["Cu", "3a", 0, 0, 0]], "relaxed_in": "r²SCAN", "starting_structure": "a calculated one from the Alexandria database"}, "values": {"unscreened_plasma_energy_of_free_electrons_eV": 3.23, "least_unscreened_plasma_energy_over_polarisations_eV": 2.97, "polarisation_of_plasmon_and_onset": "across c", "lowest_plasmon_eV": 11.33, "interband_onset_eV": null, "reflectance_percent": {"450 nm": 50, "550 nm": 55, "633 nm": 60, "650 nm": 60}, "permittivity_at_633_nm": {"ε1": -3.7, "ε2": 25}, "interband_ε2": {"0.5 eV": 53, "0.75 eV": 49, "1 eV": 43, "1.25 eV": 27, "1.5 eV": 26, "2 eV": 23, "3 eV": 13, "5 eV": 11}, "plasmonic_quality_−ε1/ε2_at_633_nm": 0.15, "colour_CIELAB": {"L*": 79, "a*": 2, "b*": 6, "C*": 6}, "sunlight_absorbed_by_an_opaque_piece_percent": 42, "daylight_through_a_10_nm_film_percent": 24, "width_of_hyperbolic_range_eV": 0.0, "absorption_of_a_small_sphere_in_water_um2_per_um3": {"400 to 700 nm": 16, "700 to 1350 nm": 4.7}, "mean_interband_ε2_from_800_to_2500_nm": 39}, "ground_state": {"method": "r²SCAN", "program": "dft", "energy_above_hull_meV_per_atom": 88, "magnetic_order": "none"}, "notes_on_the_results": {"notes": ["The free electrons' plasma energy is 3.23 eV (3.4 across c and 3.0 along c). The plasmon is given for light polarised across c, where the crystal conducts best. That polarisation's ε₁ first rises through zero at 0.56 eV, but with an ε₂ of 61 that is too damped to count as a plasmon. The lowest zero that is sharp, or has little loss, is the plasmon at 11.33 eV.", "For light polarised across c, the ε₂ of the transitions between bands is already over 1 at 0.3 eV, the lowest energy that is looked at, so no onset is given. A clear window, in which it stays under 1 just above the plasmon, is looked for only where the plasmon lies under 5 eV.", "The absorption of a small sphere of it in water has no strong, clear peak between 0.5 and 5 eV, but rises to 45 μm² per μm³ by 5 eV. The sphere's plasmon needs ε₁ near −3.5 and a small ε₂.", "From 3.91 eV to 4.34 eV, ε₁ is negative for one polarisation and positive for another, and that is the widest of several such stretches. But to count as hyperbolic it has to be larger in size than ε₂ in both, and no such range is 0.05 eV wide. Within that stretch it comes nearest at 4.02 eV, where ε is 1.1 + 11i across c and −1.3 + 13i along c."]}, "run_times": {"this_property": ["r²SCAN single point with independent-particle optics (7 atoms, 500 k-points, 118 bands, k·p interpolation between the k-points): 62 s on 4 vCPUs (AMD EPYC)."]}}